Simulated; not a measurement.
{"formula": "BaNi2S4", "space_group": "P2_1/m", "property": "surface energy and band edges", "of": {"face": "(0 0 1)", "termination": "Ba (out of BaS), with S (out of BaS) at 0.14 Å and S at 2.07 Å beneath it as cut"}, "method": {"name": "r²SCAN on a slab, with HSE06 for the band edges that are marked so", "program": "dft", "known_error": "In our tests on ten faces, ionisation energies were on average 0.4 eV off in HSE06 and 0.8 in r²SCAN, and up to 1.1 and 1.7 too low (MgO), and seven faces' affinities 0.3 and 0.4 eV off on average, and up to 0.9 and 1.2; the surface energy is untested."}, "notes": ["The cut isn't flat, but goes round some atoms.", "The cut breaks 18.9 Ba–S (3.27 to 3.29 Å) bonds per nm², for the two new faces together.", "The slab is bare and stoichiometric. A learned potential (PET-OMat) chose its cut and starting positions, from which r²SCAN relaxed it, with its middle held. A reconstruction may have been missed."], "values": {"surface_energy_J_per_m2": 0.64, "ionisation_energy_eV": 2.94, "electron_affinity_eV": 2.17, "ionisation_energy_hse06_eV": 3.66, "electron_affinity_hse06_eV": 1.69, "gap_at_face_eV": 0.77, "tensile_surface_stress_averaged_over_directions_N_per_m": 0.2, "outer_atoms_move_out_from_slab_middle_A": {"Ba": -0.4}}, "structure": {"cell": {"a": 6.495, "b": 6.515, "c": 7.145, "beta": 109.43}, "sites": [["Ba", "2e", 0.2825, 0.25, 0.4927], ["Ni", "2a", 0, 0, 0], ["Ni", "2e", 0.5125, 0.25, 0.0079], ["S", "2e", 0.0254, 0.25, 0.8004], ["S", "2e", 0.7909, 0.25, 0.5134], ["S", "4f", 0.3595, 0.0034, 0.1237]], "relaxed_in": "r²SCAN", "starting_structure": "a guess, made by putting other elements into another crystal's structure, and relaxing or resizing it with learned potentials", "slab": {"atoms": 42, "thickness_A": 20.2, "surface_cell": {"a": 6.49, "b": 6.51, "gamma": 90.0}}}, "ground_state": {"method": "r²SCAN", "program": "dft", "energy_above_hull_meV_per_atom": 33, "magnetic_order": "none"}, "notes_on_the_results": {"notes": ["Another cut of this face gives 0.54 J/m², as the mean of its two sides.", "Another cut of this face gives 0.55 J/m², as the mean of its two sides.", "The remaining notes are on the crystal's structure and ground state.", "At its size, the gap in r²SCAN is typically 20 to 40% too narrow, by our tests, and can be under half the real one."]}, "run_times": {"this_property": ["The learned potential PET-OMat, first guess at the structure, which DFT may not use (14 atoms): 8 s on 4 vCPUs (Intel Xeon).", "The learned potential PET-OMat, screening and relaxations of candidate slabs, 3 runs (at most 128 atoms): from 81 s (1 face) to 12 min (16 faces) on 16 vCPUs, summing to 15 min.", "r²SCAN single point, 31 runs: from 14 s (56 atoms, 6 k-points, cell with vacuum) to 5.5 min (84 atoms, 45 k-points, cell with vacuum) on 16 vCPUs, summing to 44 min.", "r²SCAN single point, 4 runs: from 36 s (14 atoms, 5×5×5 k-mesh) to 1.8 min (14 atoms, 120 k-points) on 4 vCPUs (Intel Xeon), summing to 3.8 min.", "r²SCAN relaxation in a fixed cell, 10 runs (cell with vacuum): from 29 s (42 atoms, 16 k-points, 5 steps) to 4.5 min (56 atoms, 8 k-points, 18 steps) on 16 vCPUs, summing to 19 min.", "r²SCAN single point with band energies, 5 runs (cell with vacuum): from 29 s (42 atoms, 25 k-points, bands at 16 k-points) to 5.5 min (84 atoms, 15 k-points, bands at 14 k-points) on 16 vCPUs, summing to 14 min.", "r²SCAN single point with band energies, 2 runs (14 atoms, bands at 1 k-point): 23 s (48 k-points) and 28 s (80 k-points) on 4 vCPUs (Intel Xeon).", "HSE06 single point with band energies (14 atoms, 48 k-points, bands at 4 k-points): 26 s on 16 vCPUs (Intel Xeon).", "HSE06 single point, 5 runs (cell with vacuum): from 37 s (28 atoms, 9 k-points) to 7.2 min (56 atoms, 6 k-points) on 16 vCPUs, summing to 14 min.", "Together these used 29 vCPU-hours.", "These runs were for 8 cuts of its faces together."]}}